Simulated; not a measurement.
{"subject": "Diffusion of In along the Σ27 (115)[1-10] symmetric tilt boundary of Cu (fcc)", "series": ["Solutes and the host's own atoms diffusing along the Σ27 (115)[1-10] symmetric tilt boundary of Cu (fcc), in which the moving element changes", "Diffusion of In along grain boundaries of Cu (fcc), in which the boundary changes", "Diffusion of In along the Σ27 (115)[1-10] symmetric tilt boundary of metals, in which the host changes"], "method": "Plane-wave PAW r²SCAN, at a cutoff of 450 eV, with no spin–orbit coupling, zero-point energy, tunnelling or entropy. The periodic cell has 216 sites and one defect, 7.6 Å from its images. Its size is fixed, as are the atoms at its second boundary, 12.5 Å away. The perfect crystal's cell has 108 sites, and meshes that are about as dense. A learned potential proposed the defect's forms and the hops between them, some of several atoms at once, within about 4.5 Å of the boundary. An optimiser of ours then relaxed on r²SCAN's forces the forms that might be lowest, and the forms and saddles of the lowest routes, aiming at 0.03 eV/Å, on 3 k-points and with a Gaussian smearing of 0.25 eV. Those runs had no spin. It passed by those of the host's hops that the potential, corrected by the case's DFT results, put about 0.3 eV or more under their route's top. Hops in which atoms pass from site to site in a ring round the cell were left out. Each relaxed hop was traced from end to end, in steps that move no atom by more than about 1 Å, so a short one may have no points but its ends and its top. No frequencies were calculated. Each energy is a single point on 24 k-points, with a search for lower electronic states, extrapolated from a smearing of 0.15 eV. There the program solves a few k-points and interpolates to the rest, and the search's trials take a coarser mesh. The other methods are such single points on r²SCAN's deciding structures, on 24 k-points, scaled to their own volume of Cu: PBEsol (360 eV, lengths × 0.9964) and RPBE (360 eV, lengths × 1.0269). Lengths, charges and moments are r²SCAN's. A route is a chain of hops that carries In on without end, at least partly along the named direction, and its migration barrier is its highest point over that defect's lowest form. A guest and its vacancy or extra atom travel together, within about half the cell's width, so routes on which they part are left out. Each activation energy counts from the lowest state in its own cell, so where the boundary binds the mover it can have a higher one than the crystal and still carry more. An activation energy adds the cost of forming that defect from the lowest state of In in the same cell, with the host's atoms taken from or given to the perfect crystal.", "known_errors": "In random cases without a gap, a second search, twice as hard and on another potential, changed the easiest direction's value by 0.03 eV on average (2% of the mean value), and by over 0.1 eV in 4 of 32, and the other direction's by 0.02 eV on average (1% of the mean value), and by over 0.1 eV in 3 of 32. In tests, mostly of metals' grain boundaries, a new search in a cell of about twice the area changed the easiest direction's value by 0.15 eV on average (8% of the mean value), and by over 0.1 eV in 7 of 12, and the other direction's by 0.13 eV on average (6% of the mean value), and by over 0.1 eV in 3 of 11. One ordered boundary or interface at 0 K isn't a real one, which is more disordered and has many routes.", "lab_check": "This sort missed its lab check, of activation energies in metals. Differences between guests in one metal were off by 0.41 eV, or 148% of their measured size. Differences between metals' self-diffusion were off by 0.50 eV, or 54% of their measured size. Most guests' measurements are of the triple product, which includes segregation, and were compared with the route's top over the guest in the perfect crystal. The median of three of our higher-energy boundaries stood for a polycrystal. Each was taken in its easiest direction, though a real polycrystal needs the harder ones too.", "clean_boundary": {"method": "r²SCAN", "crystal": "fcc", "sigma": 27, "disorientation_deg": 31.59, "energy_J_m2": 0.767, "excess_volume_A": 0.1, "work_of_separation_J_m2": 3.08, "roomiest_hole_radius_A": 1.9, "roomiest_hole_radius_in_the_bulk_A": 1.79, "repeat_in_coincidence_cells": 2, "found_by": "A search of 4,129 trials on interatomic potentials, ranked by the learned PET-MAD, varied the grains' slide, the boundary's number of atoms and its repeat, at the crystal's composition. r²SCAN relaxed the lowest candidates, and this is the lowest of those that ended soundly, or the simplest that ties with it. Another form lies within 3% of its energy."}, "doubts": ["Some of these results are doubtful; see the notes after them."], "in_the_perfect_crystal": [{"defect": "In on a site", "searched": {"PET-MAD": {"starts": 5, "forms": 1}, "r²SCAN": {"forms": 1}}, "forms": [{"form": "A", "In": {"neighbours_A": {"Cu": [2.61, 2.61, 2.61, 2.61, 2.61, 2.62, 2.62, 2.62, 2.62, 2.62, 2.62, 2.62]}, "next_atom_beyond_those_A": 3.58, "Voronoi_volume_A3": 12.6, "from_the_nearest_Cu_site_A": 0.0, "Bader_charge_e": 0.42}, "over_the_lowest_form_eV": {"r²SCAN": 0.0}}], "lowest_form_over_the_lowest_state_of_In_here_eV": {"r²SCAN": 0.0, "PBEsol": 0.0, "RPBE": 0.0}}, {"defect": "In in place of Cu, with one Cu vacancy", "searched": {"PET-MAD": {"starts": 20, "forms": 5, "paths": 9}, "r²SCAN": {"forms": 2, "paths": 2, "further_tops_looked_at": 1}}, "forms": [{"form": "A", "In": {"neighbours_A": {"Cu": [2.56, 2.56, 2.56, 2.56, 2.61, 2.61, 2.69, 2.69, 2.69, 2.69, 2.76]}, "next_atom_beyond_those_A": 3.38, "Voronoi_volume_A3": 14.1, "from_the_nearest_Cu_site_A": 0.22, "Bader_charge_e": 0.43}, "emptiest_Cu_site_before_it_was_emptied": {"neighbours_A": {"Cu": [2.53, 2.53, 2.53, 2.53, 2.53, 2.53, 2.53, 2.53, 2.53, 2.53, 2.53, 2.53]}, "next_atom_beyond_those_A": 3.58, "Voronoi_volume_A3": 11.4}, "nearest_atom_to_that_site_now_A": 2.31, "In_to_that_A": 2.31, "over_the_lowest_form_eV": {"r²SCAN": 0.0}}, {"form": "B", "In": {"neighbours_A": {"Cu": [2.61, 2.61, 2.61, 2.61, 2.61, 2.62, 2.62, 2.62, 2.62, 2.62, 2.62, 2.62]}, "next_atom_beyond_those_A": 3.56, "Voronoi_volume_A3": 12.7, "from_the_nearest_Cu_site_A": 0.02, "Bader_charge_e": 0.42}, "emptiest_Cu_site_before_it_was_emptied": {"neighbours_A": {"Cu": [2.53, 2.53, 2.53, 2.53, 2.53, 2.53, 2.53, 2.53, 2.53, 2.53, 2.53, 2.53]}, "next_atom_beyond_those_A": 3.58, "Voronoi_volume_A3": 11.4}, "nearest_atom_to_that_site_now_A": 2.43, "In_to_that_A": 4.36, "over_the_lowest_form_eV": {"r²SCAN": 0.29}}], "lowest_form_over_the_lowest_state_of_In_here_eV": {"r²SCAN": 0.86, "PBEsol": 0.96, "RPBE": 0.75}, "main_hops": [{"hop": 1, "between_forms": ["A", "A"], "atoms_that_move_A": [["In", 2.09]], "In_at_the_top": {"neighbours_A": {"Cu": [2.46, 2.46, 2.46, 2.46, 2.78, 2.79, 2.79, 2.79]}, "next_atom_beyond_those_A": 3.32, "Voronoi_volume_A3": 15.6, "Bader_charge_e": 0.5}, "top_over_its_two_ends_eV": {"r²SCAN": [0.43, 0.43]}, "top_over_the_lowest_form_eV": {"r²SCAN": 0.43}}, {"hop": 2, "between_forms": ["A", "B"], "atoms_that_move_A": [["Cu", 2.42]], "Cu_at_the_top": {"neighbours_A": {"Cu": [2.34, 2.34, 2.34, 2.35]}, "next_atom_beyond_those_A": 2.74, "Voronoi_volume_A3": 14.5, "Bader_charge_e": 0.07}, "top_over_its_two_ends_eV": {"r²SCAN": [0.83, 0.54]}, "top_over_the_lowest_form_eV": {"r²SCAN": 0.83}}], "lowest_route_in_any_direction": {"hops_in_a_repeat": 7, "repeat_A": 2.53, "highest_hop": 2, "migration_barrier_eV": {"r²SCAN": 0.83, "PBEsol": 0.84, "RPBE": 0.71}}}, {"defect": "In as an interstitial, or on a site beside an interstitial Cu atom", "not_calculated": "The learned potential put this defect's forms, and any routes that it found, over 1 eV above another's."}], "at_the_boundary": [{"defect": "In on a site", "searched": {"PET-MAD": {"starts": 29, "forms": 13}, "r²SCAN": {"forms": 1}}, "forms": [{"form": "A", "In": {"height_A": 2.94, "neighbours_A": {"Cu": [2.59, 2.6, 2.7, 2.7, 2.7, 2.74, 2.75, 2.75, 2.76, 2.76, 2.76, 2.77, 2.84]}, "next_atom_beyond_those_A": 3.64, "Voronoi_volume_A3": 13.9, "from_the_nearest_Cu_site_A": 0.06, "Bader_charge_e": 0.43}, "over_the_lowest_form_eV": {"r²SCAN": 0.0}}], "lowest_form_over_the_lowest_state_of_In_here_eV": {"r²SCAN": 0.0, "PBEsol": 0.0, "RPBE": 0.0}}, {"defect": "In in place of Cu, with one Cu vacancy", "searched": {"PET-MAD": {"starts": 292, "forms": 260, "paths": 393}, "r²SCAN": {"forms": 36, "paths": 21, "further_tops_looked_at": 12}}, "forms": [{"form": "A", "In": {"height_A": 2.92, "neighbours_A": {"Cu": [2.59, 2.6, 2.69, 2.7, 2.72, 2.73, 2.76, 2.77, 2.77, 2.77, 2.79, 2.8, 2.81]}, "next_atom_beyond_those_A": 3.61, "Voronoi_volume_A3": 14.0, "from_the_nearest_Cu_site_A": 0.1, "Bader_charge_e": 0.44}, "emptiest_Cu_site_before_it_was_emptied": {"height_A": 0.72, "neighbours_A": {"Cu": [2.41, 2.41, 2.43, 2.43, 2.53, 2.53, 2.53, 2.53, 2.56, 2.56, 2.57, 2.86]}, "next_atom_beyond_those_A": 3.36, "Voronoi_volume_A3": 11.3}, "nearest_atom_to_that_site_now_A": 2.29, "In_to_that_A": 4.56, "over_the_lowest_form_eV": {"r²SCAN": 0.0}}, {"form": "B", "In": {"height_A": 2.94, "neighbours_A": {"Cu": [2.64, 2.69, 2.69, 2.69, 2.7, 2.76, 2.79, 2.83, 2.83, 2.86, 2.87, 2.89]}, "next_atom_beyond_those_A": 3.45, "Voronoi_volume_A3": 16.3, "from_the_nearest_Cu_site_A": 0.26, "Bader_charge_e": 0.48}, "emptiest_Cu_site_before_it_was_emptied": {"height_A": 3.0, "neighbours_A": {"Cu": [2.53, 2.53, 2.59, 2.59, 2.62, 2.64, 2.64, 2.65, 2.65, 2.65, 2.65, 2.73, 2.86]}, "next_atom_beyond_those_A": 3.64, "Voronoi_volume_A3": 12.6}, "nearest_atom_to_that_site_now_A": 2.27, "In_to_that_A": 2.27, "over_the_lowest_form_eV": {"r²SCAN": 0.03}}, {"form": "C", "In": {"height_A": 0.87, "neighbours_A": {"Cu": [2.54, 2.55, 2.55, 2.65, 2.65, 2.74, 2.74, 2.77, 2.77, 3.04, 3.04, 3.17]}, "next_atom_beyond_those_A": 3.19, "Voronoi_volume_A3": 15.1, "from_the_nearest_Cu_site_A": 0.36, "Bader_charge_e": 0.47}, "emptiest_Cu_site_before_it_was_emptied": {"height_A": 0.72, "neighbours_A": {"Cu": [2.41, 2.41, 2.43, 2.43, 2.53, 2.53, 2.53, 2.53, 2.56, 2.56, 2.57, 2.86]}, "next_atom_beyond_those_A": 3.36, "Voronoi_volume_A3": 11.3}, "nearest_atom_to_that_site_now_A": 2.22, "In_to_that_A": 2.22, "over_the_lowest_form_eV": {"r²SCAN": 0.04}}, {"form": "D", "In": {"height_A": 2.91, "neighbours_A": {"Cu": [2.59, 2.6, 2.67, 2.7, 2.7, 2.77, 2.77, 2.77, 2.78, 2.78, 2.78, 2.78, 2.8]}, "next_atom_beyond_those_A": 3.61, "Voronoi_volume_A3": 14.0, "from_the_nearest_Cu_site_A": 0.1, "Bader_charge_e": 0.44}, "emptiest_Cu_site_before_it_was_emptied": {"height_A": 1.01, "neighbours_A": {"Cu": [2.5, 2.5, 2.51, 2.52, 2.52, 2.53, 2.53, 2.57, 2.64, 2.64, 2.7, 2.7]}, "next_atom_beyond_those_A": 3.38, "Voronoi_volume_A3": 12.0}, "nearest_atom_to_that_site_now_A": 2.38, "In_to_that_A": 4.41, "over_the_lowest_form_eV": {"r²SCAN": 0.23}}, {"form": "E", "In": {"height_A": 1.97, "neighbours_A": {"Cu": [2.53, 2.54, 2.56, 2.57, 2.61, 2.62, 2.67, 2.68, 2.75, 2.78, 2.79]}, "next_atom_beyond_those_A": 3.38, "Voronoi_volume_A3": 14.0, "from_the_nearest_Cu_site_A": 0.14, "Bader_charge_e": 0.41}, "emptiest_Cu_site_before_it_was_emptied": {"height_A": 0.96, "neighbours_A": {"Cu": [2.41, 2.41, 2.47, 2.47, 2.49, 2.49, 2.53, 2.53, 2.59, 2.59, 2.7, 2.7]}, "next_atom_beyond_those_A": 3.22, "Voronoi_volume_A3": 11.4}, "nearest_atom_to_that_site_now_A": 2.35, "In_to_that_A": 2.46, "over_the_lowest_form_eV": {"r²SCAN": 0.41}}, {"form": "F", "In": {"height_A": 1.1, "neighbours_A": {"Cu": [2.49, 2.53, 2.54, 2.55, 2.57, 2.61, 2.63, 2.68, 2.72, 2.84, 3.02, 3.07]}, "next_atom_beyond_those_A": 3.32, "Voronoi_volume_A3": 14.1, "from_the_nearest_Cu_site_A": 0.37, "Bader_charge_e": 0.43}, "emptiest_Cu_site_before_it_was_emptied": {"height_A": 2.03, "neighbours_A": {"Cu": [2.45, 2.45, 2.49, 2.52, 2.52, 2.53, 2.53, 2.59, 2.59, 2.59, 2.59, 2.86]}, "next_atom_beyond_those_A": 3.38, "Voronoi_volume_A3": 11.7}, "nearest_atom_to_that_site_now_A": 2.25, "In_to_that_A": 2.25, "over_the_lowest_form_eV": {"r²SCAN": 0.61}}, {"form": "G", "In": {"height_A": 1.04, "neighbours_A": {"Cu": [2.51, 2.52, 2.58, 2.58, 2.59, 2.59, 2.6, 2.6, 2.69, 2.69, 2.92, 2.92, 2.94]}, "next_atom_beyond_those_A": 3.73, "Voronoi_volume_A3": 12.9, "from_the_nearest_Cu_site_A": 0.24, "Bader_charge_e": 0.39}, "emptiest_Cu_site_before_it_was_emptied": {"height_A": 4.17, "neighbours_A": {"Cu": [2.45, 2.45, 2.48, 2.48, 2.52, 2.52, 2.53, 2.53, 2.53, 2.53, 2.68, 2.73]}, "next_atom_beyond_those_A": 3.32, "Voronoi_volume_A3": 11.4}, "nearest_atom_to_that_site_now_A": 2.3, "In_to_that_A": 3.41, "over_the_lowest_form_eV": {"r²SCAN": 0.79}}], "lowest_form_over_the_lowest_state_of_In_here_eV": {"r²SCAN": 0.87, "PBEsol": 0.95, "RPBE": 0.75}, "main_hops": [{"hop": 1, "between_forms": ["B", "B"], "atoms_that_move_A": [["In", 2.02]], "In_at_the_top": {"height_A": 2.88, "neighbours_A": {"Cu": [2.53, 2.56, 2.59, 2.6, 2.89, 2.89, 2.98, 2.99, 3.02, 3.02]}, "next_atom_beyond_those_A": 3.39, "Voronoi_volume_A3": 17.6, "Bader_charge_e": 0.54}, "top_over_its_two_ends_eV": {"r²SCAN": [0.2, 0.2]}, "top_over_the_lowest_form_eV": {"r²SCAN": 0.23}}, {"hop": 2, "between_forms": ["D", "one that isn't listed"], "atoms_that_move_A": [["Cu", 2.4]], "Cu_at_the_top": {"height_A": 0.78, "neighbours_A": {"Cu": [2.35, 2.35, 2.48, 2.51, 2.52, 2.55, 2.55, 2.64]}, "next_atom_beyond_those_A": 3.3, "Voronoi_volume_A3": 14.5, "Bader_charge_e": 0.05}, "top_over_the_lowest_form_eV": {"r²SCAN": 0.42}}, {"hop": 3, "between_forms": ["D", "B"], "atoms_that_move_A": [["Cu", 2.68]], "Cu_at_the_top": {"height_A": 2.12, "neighbours_A": {"Cu": [2.35, 2.41, 2.43, 2.5, 2.57, 2.73, 2.77, 2.79], "In": [2.95]}, "next_atom_beyond_those_A": 3.31, "Voronoi_volume_A3": 15.0, "Bader_charge_e": 0.03}, "top_over_its_two_ends_eV": {"r²SCAN": [0.27, 0.47]}, "top_over_the_lowest_form_eV": {"r²SCAN": 0.5}}, {"hop": 4, "between_forms": ["F", "E"], "atoms_that_move_A": [["In", 2.12]], "In_at_the_top": {"height_A": 1.49, "neighbours_A": {"Cu": [2.45, 2.47, 2.51, 2.52, 2.54, 2.69, 2.77, 2.81, 3.01]}, "next_atom_beyond_those_A": 3.16, "Voronoi_volume_A3": 15.2, "Bader_charge_e": 0.47}, "top_over_its_two_ends_eV": {"r²SCAN": [0.23, 0.42]}, "top_over_the_lowest_form_eV": {"r²SCAN": 0.84}}, {"hop": 5, "between_forms": ["G", "one that isn't listed"], "atoms_that_move_A": [["Cu", 2.26]], "Cu_at_the_top": {"height_A": 3.73, "neighbours_A": {"Cu": [2.34, 2.34, 2.42, 2.43, 2.57, 2.69, 2.82, 2.91], "In": [2.67]}, "next_atom_beyond_those_A": 3.02, "Voronoi_volume_A3": 14.0, "Bader_charge_e": 0.04}, "top_over_the_lowest_form_eV": {"r²SCAN": 1.09}}, {"hop": 6, "between_forms": ["F", "G"], "atoms_that_move_A": [["Cu", 2.3]], "Cu_at_the_top": {"height_A": 3.18, "neighbours_A": {"Cu": [2.36, 2.37, 2.38, 2.44, 2.5, 2.66, 2.78], "In": [2.76]}, "next_atom_beyond_those_A": 3.01, "Voronoi_volume_A3": 14.1, "Bader_charge_e": 0.02}, "top_over_its_two_ends_eV": {"r²SCAN": [0.54, 0.37]}, "top_over_the_lowest_form_eV": {"r²SCAN": 1.15}}], "lowest_route_along_[1-10]": {"hops_in_a_repeat": 7, "repeat_A": {"[1-10]": 2.53, "[55-2]": 0.0}, "highest_hop": 3, "migration_barrier_eV": {"r²SCAN": 0.5, "PBEsol": 0.54, "RPBE": 0.42}}, "lowest_route_along_[55-2]": {"highest_hop": 6, "migration_barrier_eV": {"r²SCAN": 1.15, "PBEsol": 1.16, "RPBE": 0.97}}}, {"defect": "In as an interstitial, or on a site beside an interstitial Cu atom", "searched": {"PET-MAD": {"starts": 184, "forms": 79, "paths": 665}, "r²SCAN": {"forms": 20, "paths": 10, "further_tops_looked_at": 38}}, "forms": [{"form": "A", "In": {"height_A": 1.01, "neighbours_A": {"Cu": [2.57, 2.61, 2.61, 2.62, 2.62, 2.64, 2.65, 2.66]}, "next_atom_beyond_those_A": 2.96, "Voronoi_volume_A3": 14.8, "from_the_nearest_Cu_site_A": 0.12, "Bader_charge_e": 0.48}, "Cu_atom_farthest_off_a_site": {"height_A": 0.19, "neighbours_A": {"Cu": [2.23, 2.26, 2.27, 2.36, 2.38, 2.39, 2.41, 2.59, 2.71]}, "next_atom_beyond_those_A": 3.03, "Voronoi_volume_A3": 10.9, "from_the_nearest_Cu_site_A": 1.42}, "In_to_that_A": 3.9, "host_atoms_well_off_their_sites": 4, "over_the_lowest_form_eV": {"r²SCAN": 0.0}}, {"form": "B", "In": {"height_A": 1.11, "neighbours_A": {"Cu": [2.58, 2.59, 2.64, 2.64, 2.64, 2.66, 2.67, 2.67, 2.79, 2.85, 2.85, 3.15]}, "next_atom_beyond_those_A": 3.64, "Voronoi_volume_A3": 14.6, "from_the_nearest_Cu_site_A": 0.5, "Bader_charge_e": 0.44}, "Cu_atom_farthest_off_a_site": {"height_A": 0.19, "neighbours_A": {"Cu": [2.26, 2.26, 2.27, 2.33, 2.34, 2.36, 2.36, 2.6, 2.66]}, "next_atom_beyond_those_A": 3.21, "Voronoi_volume_A3": 10.8, "from_the_nearest_Cu_site_A": 1.41}, "In_to_that_A": 4.09, "host_atoms_well_off_their_sites": 4, "over_the_lowest_form_eV": {"r²SCAN": 0.04}}, {"form": "C", "In": {"height_A": 2.83, "neighbours_A": {"Cu": [2.59, 2.59, 2.65, 2.7, 2.7, 2.7, 2.81, 2.81, 2.82, 2.86, 2.99, 3.0]}, "next_atom_beyond_those_A": 3.52, "Voronoi_volume_A3": 15.5, "from_the_nearest_Cu_site_A": 0.18, "Bader_charge_e": 0.48}, "Cu_atom_farthest_off_a_site": {"height_A": 0.58, "neighbours_A": {"Cu": [2.38, 2.38, 2.41, 2.43, 2.44, 2.53, 2.53, 2.53, 2.54], "In": [2.7]}, "next_atom_beyond_those_A": 3.42, "Voronoi_volume_A3": 12.1, "from_the_nearest_Cu_site_A": 1.35}, "In_to_that_A": 2.7, "host_atoms_well_off_their_sites": 4, "over_the_lowest_form_eV": {"r²SCAN": 0.05}}, {"form": "D", "In": {"height_A": 1.09, "neighbours_A": {"Cu": [2.59, 2.6, 2.61, 2.68, 2.68, 2.69, 2.7, 2.73, 2.75, 2.75, 2.88, 2.89, 2.9]}, "next_atom_beyond_those_A": 3.51, "Voronoi_volume_A3": 13.9, "from_the_nearest_Cu_site_A": 0.16, "Bader_charge_e": 0.45}, "Cu_atom_farthest_off_a_site": {"height_A": 0.15, "neighbours_A": {"Cu": [2.23, 2.24, 2.26, 2.32, 2.34, 2.35, 2.39, 2.58, 2.67]}, "next_atom_beyond_those_A": 3.02, "Voronoi_volume_A3": 10.5, "from_the_nearest_Cu_site_A": 1.42}, "In_to_that_A": 6.25, "host_atoms_well_off_their_sites": 4, "over_the_lowest_form_eV": {"r²SCAN": 0.08}}, {"form": "E", "In": {"height_A": 1.14, "neighbours_A": {"Cu": [2.51, 2.56, 2.56, 2.62, 2.71, 2.73, 2.75, 2.76, 2.77, 2.97, 2.99, 3.15, 3.16, 3.19]}, "next_atom_beyond_those_A": 3.53, "Voronoi_volume_A3": 14.4, "from_the_nearest_Cu_site_A": 0.52, "Bader_charge_e": 0.45}, "Cu_atom_farthest_off_a_site": {"height_A": 0.21, "neighbours_A": {"Cu": [2.21, 2.27, 2.3, 2.33, 2.49, 2.63, 2.64, 2.68, 2.77, 2.79], "In": [2.56]}, "next_atom_beyond_those_A": 3.22, "Voronoi_volume_A3": 11.1, "from_the_nearest_Cu_site_A": 1.19}, "In_to_that_A": 2.56, "host_atoms_well_off_their_sites": 3, "over_the_lowest_form_eV": {"r²SCAN": 0.48}}, {"form": "F", "In": {"height_A": 2.31, "neighbours_A": {"Cu": [2.5, 2.53, 2.54, 2.58, 2.58, 2.6, 2.61, 2.65, 2.66, 2.75, 2.79, 2.99]}, "next_atom_beyond_those_A": 3.18, "Voronoi_volume_A3": 12.9, "from_the_nearest_Cu_site_A": 0.53, "Bader_charge_e": 0.41}, "Cu_atom_farthest_off_a_site": {"height_A": 0.2, "neighbours_A": {"Cu": [2.21, 2.22, 2.3, 2.31, 2.33, 2.41, 2.47, 2.61, 2.61, 2.73]}, "next_atom_beyond_those_A": 3.42, "Voronoi_volume_A3": 10.5, "from_the_nearest_Cu_site_A": 1.38}, "In_to_that_A": 4.26, "host_atoms_well_off_their_sites": 3, "over_the_lowest_form_eV": {"r²SCAN": 0.68}}], "lowest_form_over_the_lowest_state_of_In_here_eV": {"r²SCAN": 1.44, "PBEsol": 1.52, "RPBE": 1.25}, "main_hops": [{"hop": 1, "between_forms": ["D", "A"], "atoms_that_move_A": [["Cu", 3.24], ["Cu", 1.94], ["Cu", 1.66], ["Cu", 1.44], ["Cu", 0.83]], "Cu_at_the_top": {"height_A": 2.14, "neighbours_A": {"Cu": [2.14, 2.25, 2.28, 2.33, 2.54, 2.55, 2.56], "In": [2.55]}, "next_atom_beyond_those_A": 2.9, "Voronoi_volume_A3": 11.3, "Bader_charge_e": -0.13}, "top_over_its_two_ends_eV": {"r²SCAN": [1.04, 1.12]}, "top_over_the_lowest_form_eV": {"r²SCAN": 1.12}}, {"hop": 2, "between_forms": ["F", "E"], "atoms_that_move_A": [["In", 2.77], ["Cu", 2.16], ["Cu", 2.11], ["Cu", 1.51], ["Cu", 0.99], ["Cu", 0.8]], "In_at_the_top": {"height_A": 1.95, "neighbours_A": {"Cu": [2.38, 2.38, 2.45, 2.47, 2.51, 2.52]}, "next_atom_beyond_those_A": 2.85, "Voronoi_volume_A3": 13.3, "Bader_charge_e": 0.41}, "top_over_its_two_ends_eV": {"r²SCAN": [1.1, 1.3]}, "top_over_the_lowest_form_eV": {"r²SCAN": 1.78}}], "lowest_route_along_[1-10]": {"hops_in_a_repeat": 7, "repeat_A": {"[1-10]": 2.53, "[55-2]": 0.0}, "highest_hop": 1, "migration_barrier_eV": {"r²SCAN": 1.12, "PBEsol": 1.12, "RPBE": 0.98}}, "lowest_route_along_[55-2]": {"hops_in_a_repeat": 16, "repeat_A": {"[1-10]": 5.06, "[55-2]": 13.14}, "highest_hop": 2, "migration_barrier_eV": {"r²SCAN": 1.78, "PBEsol": 1.83, "RPBE": 1.52}}}], "result": {"in the perfect crystal": {"carried_in_r²SCAN_by": "In in place of Cu, with one Cu vacancy", "activation_energy_eV": {"r²SCAN": 1.69, "PBEsol": 1.79, "RPBE": 1.46}}, "along [1-10]": {"carried_in_r²SCAN_by": "In in place of Cu, with one Cu vacancy", "activation_energy_eV": {"r²SCAN": 1.37, "PBEsol": 1.5, "RPBE": 1.18}}, "along [55-2]": {"carried_in_r²SCAN_by": "In in place of Cu, with one Cu vacancy", "activation_energy_eV": {"r²SCAN": 2.02, "PBEsol": 2.11, "RPBE": 1.73}}, "segregation_energy_eV_negative_if_bound": {"r²SCAN": -0.65, "PBEsol": -0.65, "RPBE": -0.54}, "easiest_top_over_the_lowest_state_in_the_perfect_crystal_eV": {"r²SCAN": 0.72, "PBEsol": 0.84, "RPBE": 0.63}, "easiest_direction_less_the_perfect_crystal_eV": {"r²SCAN": -0.32, "PBEsol": -0.3, "RPBE": -0.29}, "agreement": "The methods agree on the sign. In r²SCAN, PBEsol and RPBE the activation energy is lower along the boundary. They span 0.03 eV, or 9% of the largest.", "with_the_segregation_energy_counted": {"about": "That difference plus the segregation energy is the change in the activation energy of the flux of In, while it's dilute and in equilibrium with the perfect crystal. A strongly bound one soon fills its sites, and then gains less.", "easiest_direction_less_the_perfect_crystal_eV": {"r²SCAN": -0.97, "PBEsol": -0.95, "RPBE": -0.83}, "agreement": "The methods agree on the sign. In r²SCAN, PBEsol and RPBE that flux has a lower activation energy along the boundary. They span 0.14 eV, or 14% of the largest."}, "log10_rates": {"about": "The common logarithm of (kT/h) exp(−E/kT), per second, with that activation energy as E. The prefactor is assumed, and entropies and correlation are left out, so it may be off by a few powers of ten.", "at_100_C": {"easiest direction": {"r²SCAN": -5.6, "PBEsol": -7.4, "RPBE": -3.0, "spread": 4.4}, "perfect crystal": {"r²SCAN": -9.9, "PBEsol": -11.3, "RPBE": -6.8, "spread": 4.5}}, "at_400_C": {"easiest direction": {"r²SCAN": 2.9, "PBEsol": 1.9, "RPBE": 4.3, "spread": 2.4}, "perfect crystal": {"r²SCAN": 0.5, "PBEsol": -0.3, "RPBE": 2.2, "spread": 2.5}}}}, "structures": {"of": "In in place of Cu, with one Cu vacancy, at the boundary, relaxed in r²SCAN", "cell_A": [[7.5851, 0.0, 0.0], [0.0, 13.1378, 0.0], [0.0, 0.0, 24.9664]], "boundary_at_z_A": 12.48, "symbols": "Cu Cu Cu Cu Cu Cu Cu Cu Cu Cu Cu Cu Cu Cu Cu Cu Cu Cu Cu Cu Cu Cu Cu Cu Cu Cu Cu Cu Cu Cu Cu Cu Cu Cu Cu Cu Cu Cu Cu Cu Cu Cu Cu Cu Cu Cu Cu Cu Cu Cu Cu Cu Cu Cu Cu Cu Cu Cu Cu Cu Cu Cu Cu Cu Cu Cu Cu Cu Cu Cu Cu Cu Cu Cu Cu Cu Cu Cu Cu Cu Cu Cu Cu Cu Cu Cu Cu Cu Cu Cu Cu Cu Cu Cu Cu Cu Cu Cu Cu Cu Cu Cu Cu Cu Cu Cu Cu Cu Cu Cu Cu Cu Cu Cu Cu Cu Cu Cu Cu Cu Cu Cu Cu Cu Cu Cu Cu Cu Cu Cu Cu Cu Cu Cu Cu Cu Cu Cu Cu Cu Cu Cu Cu Cu Cu Cu Cu Cu Cu Cu Cu Cu Cu Cu Cu Cu Cu Cu Cu Cu Cu Cu Cu Cu Cu Cu Cu Cu Cu Cu Cu Cu Cu Cu Cu Cu Cu Cu Cu Cu Cu Cu Cu Cu Cu Cu Cu Cu Cu Cu Cu Cu Cu Cu Cu Cu Cu Cu Cu Cu Cu Cu Cu Cu Cu Cu Cu Cu Cu Cu Cu Cu Cu Cu In", "lowest_form_A": [[0.0, 7.56, 0.28], [1.26, 2.94, 0.72], [0.0, 10.71, 0.96], [1.26, 5.5, 1.0], [1.26, 12.79, 1.4], [1.26, 6.22, 23.57], [1.26, 12.07, 23.96], [0.0, 4.14, 24.01], [1.26, 9.51, 24.25], [0.0, 0.99, 24.68], [2.53, 7.56, 0.28], [3.79, 2.94, 0.72], [2.53, 10.71, 0.96], [3.79, 5.5, 1.0], [3.79, 12.79, 1.4], [3.79, 6.22, 23.57], [3.79, 12.07, 23.96], [2.53, 4.14, 24.01], [3.79, 9.51, 24.25], [2.53, 0.99, 24.68], [5.06, 7.56, 0.28], [6.32, 2.94, 0.72], [5.06, 10.71, 0.96], [6.32, 5.5, 1.0], [6.32, 12.79, 1.4], [6.32, 6.22, 23.57], [6.32, 12.07, 23.96], [5.06, 4.14, 24.01], [6.32, 9.51, 24.25], [5.06, 0.99, 24.68], [1.26, 8.71, 2.04], [0.0, 1.58, 2.29], [-0.0, 4.08, 2.63], [-0.0, 6.67, 3.02], [1.26, 10.95, 3.08], [1.27, 0.11, 3.81], [-0.0, 9.12, 4.18], [1.27, 2.52, 4.22], [1.26, 4.97, 4.6], [0.0, 11.58, 5.15], [1.26, 7.33, 5.26], [0.0, 0.87, 5.79], [1.26, 9.83, 6.27], [-0.01, 3.27, 6.22], [-0.01, 5.66, 6.67], [1.28, 12.31, 7.2], [-0.01, 8.06, 7.36], [1.28, 1.59, 7.82], [1.25, 4.0, 8.23], [-0.01, 10.48, 8.35], [1.25, 6.39, 8.69], [1.25, 8.66, 9.46], [0.01, 2.51, 9.84], [0.01, 4.91, 10.22], [1.27, 10.82, 10.6], [1.25, 6.81, 11.13], [1.28, 1.27, 11.6], [-0.02, 8.85, 11.63], [-0.01, 12.2, 12.26], [0.0, 5.42, 12.76], [1.25, 10.2, 13.19], [0.02, 2.64, 13.44], [1.25, 7.52, 13.55], [1.25, 0.49, 13.9], [1.25, 4.57, 14.68], [-0.02, 11.61, 14.74], [-0.01, 9.08, 15.1], [-0.02, 6.54, 15.6], [1.25, 2.26, 15.59], [1.25, 13.07, 16.29], [-0.02, 4.03, 16.76], [1.25, 10.66, 16.69], [1.25, 8.24, 17.11], [-0.01, 1.55, 17.66], [1.26, 5.86, 17.76], [-0.01, 12.27, 18.29], [1.26, 3.28, 18.79], [-0.01, 9.9, 18.72], [-0.0, 7.51, 19.17], [1.25, 0.78, 19.74], [-0.0, 5.08, 19.81], [1.26, 11.56, 20.36], [1.26, 9.13, 20.73], [-0.0, 2.57, 20.83], [1.27, 6.72, 21.15], [1.26, 4.41, 21.88], [-0.0, 0.12, 21.97], [-0.0, 10.66, 22.33], [0.0, 8.17, 22.68], [1.26, 2.16, 22.95], [3.79, 8.71, 2.04], [2.53, 1.58, 2.28], [2.53, 4.09, 2.63], [2.53, 6.67, 3.02], [3.79, 10.95, 3.08], [3.8, 0.11, 3.8], [2.53, 9.13, 4.18], [3.8, 2.53, 4.22], [3.79, 4.97, 4.6], [2.54, 11.58, 5.14], [3.78, 7.33, 5.27], [2.54, 0.87, 5.8], [3.79, 9.83, 6.28], [2.52, 3.26, 6.22], [2.52, 5.65, 6.67], [3.79, 12.31, 7.24], [2.52, 8.06, 7.37], [3.8, 1.54, 7.85], [3.77, 3.98, 8.24], [2.52, 10.52, 8.39], [3.76, 6.39, 8.69], [3.78, 8.67, 9.47], [2.6, 12.95, 9.52], [2.52, 2.43, 9.8], [2.46, 4.87, 10.22], [3.78, 10.88, 10.57], [3.76, 6.79, 11.12], [3.78, 1.09, 11.48], [2.52, 8.85, 11.63], [3.77, 3.55, 11.68], [2.5, 12.22, 12.22], [2.49, 5.4, 12.75], [3.77, 10.21, 13.18], [2.48, 2.65, 13.45], [3.77, 7.54, 13.55], [3.76, 0.48, 13.86], [3.77, 4.55, 14.65], [2.51, 11.62, 14.73], [2.51, 9.09, 15.1], [2.52, 6.55, 15.6], [3.77, 2.25, 15.59], [3.77, 13.07, 16.27], [2.52, 4.03, 16.76], [3.78, 10.66, 16.69], [3.78, 8.24, 17.11], [2.51, 1.55, 17.66], [3.79, 5.86, 17.76], [2.52, 12.28, 18.28], [3.79, 3.28, 18.79], [2.52, 9.9, 18.72], [2.52, 7.52, 19.17], [3.78, 0.78, 19.73], [2.53, 5.08, 19.81], [3.79, 11.57, 20.36], [3.79, 9.13, 20.73], [2.52, 2.57, 20.83], [3.8, 6.72, 21.15], [3.79, 4.42, 21.88], [2.52, 0.12, 21.97], [2.53, 10.66, 22.33], [2.53, 8.17, 22.68], [3.79, 2.16, 22.95], [6.32, 8.71, 2.04], [5.06, 1.58, 2.28], [5.06, 4.09, 2.63], [5.05, 6.67, 3.02], [6.32, 10.95, 3.08], [6.33, 0.11, 3.81], [5.05, 9.13, 4.18], [6.32, 2.53, 4.22], [6.31, 4.97, 4.61], [5.05, 11.58, 5.14], [6.31, 7.33, 5.26], [5.05, 0.87, 5.79], [6.31, 9.83, 6.27], [5.05, 3.26, 6.23], [5.04, 5.65, 6.68], [6.3, 12.31, 7.2], [5.04, 8.06, 7.37], [6.3, 1.58, 7.82], [6.32, 4.0, 8.23], [5.05, 10.52, 8.39], [6.31, 6.4, 8.68], [6.3, 8.66, 9.47], [5.0, 12.94, 9.51], [5.06, 2.42, 9.8], [5.03, 4.92, 10.16], [6.29, 10.83, 10.6], [6.3, 6.8, 11.13], [6.3, 1.16, 11.57], [5.03, 8.84, 11.63], [6.3, 3.6, 11.7], [5.04, 12.21, 12.23], [5.03, 5.46, 12.78], [6.3, 10.2, 13.19], [5.04, 2.6, 13.5], [6.31, 7.54, 13.55], [6.31, 0.48, 13.9], [6.31, 4.54, 14.64], [5.04, 11.62, 14.73], [5.04, 9.09, 15.1], [5.04, 6.54, 15.58], [6.31, 2.25, 15.6], [6.3, 13.06, 16.29], [5.04, 4.03, 16.74], [6.3, 10.65, 16.69], [6.31, 8.24, 17.11], [5.04, 1.55, 17.65], [6.31, 5.86, 17.76], [5.04, 12.28, 18.28], [6.31, 3.28, 18.78], [5.05, 9.9, 18.72], [5.05, 7.52, 19.17], [6.31, 0.78, 19.73], [5.06, 5.08, 19.81], [6.31, 11.56, 20.36], [6.32, 9.13, 20.73], [5.05, 2.57, 20.83], [6.32, 6.72, 21.15], [6.32, 4.42, 21.88], [5.05, 0.12, 21.97], [5.06, 10.66, 22.33], [5.06, 8.17, 22.68], [6.32, 2.16, 22.95], [0.01, 12.97, 9.56]], "top_of_the_easiest_route_A": [[0.0, 7.56, 0.28], [1.26, 2.94, 0.72], [0.0, 10.71, 0.96], [1.26, 5.5, 1.0], [1.26, 12.79, 1.4], [1.26, 6.22, 23.57], [1.26, 12.07, 23.96], [0.0, 4.14, 24.01], [1.26, 9.51, 24.25], [0.0, 0.99, 24.68], [2.53, 7.56, 0.28], [3.79, 2.94, 0.72], [2.53, 10.71, 0.96], [3.79, 5.5, 1.0], [3.79, 12.79, 1.4], [3.79, 6.22, 23.57], [3.79, 12.07, 23.96], [2.53, 4.14, 24.01], [3.79, 9.51, 24.25], [2.53, 0.99, 24.68], [5.06, 7.56, 0.28], [6.32, 2.94, 0.72], [5.06, 10.71, 0.96], [6.32, 5.5, 1.0], [6.32, 12.79, 1.4], [6.32, 6.22, 23.57], [6.32, 12.07, 23.96], [5.06, 4.14, 24.01], [6.32, 9.51, 24.25], [5.06, 0.99, 24.68], [1.26, 8.71, 2.03], [0.01, 1.59, 2.28], [-0.0, 4.09, 2.63], [-0.01, 6.68, 3.01], [1.28, 10.95, 3.07], [1.29, 0.11, 3.81], [0.0, 9.12, 4.17], [1.26, 2.53, 4.22], [1.25, 4.98, 4.6], [0.02, 11.58, 5.11], [1.26, 7.34, 5.26], [0.01, 0.88, 5.78], [1.27, 9.84, 6.26], [-0.03, 3.29, 6.21], [-0.03, 5.67, 6.67], [1.31, 12.32, 7.13], [-0.01, 8.07, 7.36], [1.28, 1.64, 7.77], [1.22, 4.04, 8.21], [0.02, 10.52, 8.37], [1.24, 6.42, 8.68], [1.26, 8.67, 9.46], [-0.04, 2.5, 9.85], [-0.04, 4.96, 10.18], [1.3, 10.78, 10.65], [1.24, 6.83, 11.13], [1.35, 1.25, 11.7], [-0.03, 8.86, 11.63], [1.22, 3.67, 11.77], [-0.02, 12.22, 12.27], [-0.05, 5.53, 12.81], [1.23, 10.18, 13.22], [-0.04, 2.58, 13.53], [1.24, 7.58, 13.56], [1.23, 0.47, 13.97], [1.22, 4.56, 14.66], [-0.04, 11.61, 14.76], [-0.03, 9.1, 15.12], [-0.03, 6.56, 15.58], [1.22, 2.24, 15.66], [1.23, 13.05, 16.33], [-0.03, 4.04, 16.76], [1.24, 10.65, 16.71], [1.25, 8.24, 17.11], [-0.03, 1.53, 17.7], [1.25, 5.87, 17.76], [-0.03, 12.26, 18.31], [1.25, 3.29, 18.79], [-0.02, 9.89, 18.73], [-0.01, 7.51, 19.17], [1.25, 0.77, 19.76], [-0.01, 5.08, 19.81], [1.25, 11.56, 20.37], [1.26, 9.13, 20.73], [-0.01, 2.57, 20.83], [1.26, 6.71, 21.15], [1.26, 4.42, 21.88], [-0.01, 0.12, 21.98], [-0.0, 10.66, 22.33], [0.0, 8.16, 22.68], [1.26, 2.16, 22.95], [3.79, 8.71, 2.04], [2.54, 1.59, 2.28], [2.52, 4.09, 2.63], [2.52, 6.68, 3.02], [3.8, 10.96, 3.07], [3.82, 0.11, 3.8], [2.53, 9.13, 4.18], [3.8, 2.53, 4.22], [3.78, 4.97, 4.6], [2.56, 11.59, 5.13], [3.78, 7.33, 5.26], [2.57, 0.88, 5.8], [3.79, 9.84, 6.27], [2.52, 3.28, 6.22], [2.51, 5.66, 6.67], [3.83, 12.31, 7.23], [2.52, 8.07, 7.35], [3.79, 1.51, 7.91], [3.76, 3.98, 8.23], [2.52, 10.54, 8.37], [3.77, 6.41, 8.68], [3.78, 8.7, 9.46], [3.25, 13.44, 10.37], [2.45, 2.5, 9.81], [2.5, 4.95, 10.18], [3.8, 10.93, 10.53], [3.78, 6.83, 11.11], [2.52, 8.86, 11.63], [3.74, 3.48, 11.72], [2.48, 12.18, 12.3], [2.52, 5.51, 12.8], [3.76, 10.21, 13.19], [2.48, 2.65, 13.58], [3.77, 7.59, 13.54], [3.74, 0.52, 13.8], [3.76, 4.56, 14.68], [2.49, 11.62, 14.76], [2.51, 9.1, 15.12], [2.51, 6.56, 15.58], [3.76, 2.24, 15.63], [3.76, 13.08, 16.27], [2.5, 4.04, 16.76], [3.77, 10.67, 16.7], [3.78, 8.25, 17.11], [2.51, 1.54, 17.69], [3.78, 5.87, 17.76], [2.52, 12.27, 18.3], [3.78, 3.29, 18.79], [2.51, 9.9, 18.73], [2.52, 7.52, 19.17], [3.78, 0.78, 19.76], [2.52, 5.08, 19.81], [3.78, 11.56, 20.37], [3.79, 9.13, 20.74], [2.52, 2.57, 20.83], [3.79, 6.72, 21.15], [3.79, 4.42, 21.88], [2.52, 0.11, 21.98], [2.52, 10.66, 22.34], [2.53, 8.16, 22.68], [3.79, 2.16, 22.95], [6.32, 8.71, 2.04], [5.07, 1.59, 2.28], [5.05, 4.09, 2.63], [5.05, 6.68, 3.02], [6.33, 10.95, 3.07], [6.34, 0.11, 3.81], [5.06, 9.13, 4.18], [6.32, 2.53, 4.22], [6.31, 4.97, 4.6], [5.07, 11.59, 5.14], [6.31, 7.33, 5.26], [5.07, 0.87, 5.81], [6.33, 9.84, 6.26], [5.04, 3.26, 6.23], [5.04, 5.64, 6.67], [6.36, 12.3, 7.17], [5.05, 8.07, 7.36], [6.32, 1.57, 7.85], [6.28, 3.99, 8.24], [5.07, 10.52, 8.36], [6.29, 6.4, 8.68], [6.32, 8.68, 9.46], [5.31, 12.88, 9.38], [4.98, 2.35, 9.86], [5.01, 4.89, 10.18], [6.34, 10.88, 10.58], [6.27, 6.82, 11.12], [6.28, 1.13, 11.54], [5.03, 8.89, 11.6], [6.28, 3.6, 11.74], [5.0, 12.26, 12.16], [5.01, 5.48, 12.79], [6.29, 10.23, 13.18], [5.03, 2.63, 13.56], [6.28, 7.59, 13.54], [6.26, 0.47, 13.9], [6.3, 4.55, 14.67], [5.01, 11.64, 14.72], [5.03, 9.12, 15.11], [5.04, 6.56, 15.58], [6.29, 2.24, 15.64], [6.29, 13.06, 16.3], [5.03, 4.04, 16.76], [6.29, 10.66, 16.7], [6.3, 8.24, 17.12], [5.03, 1.54, 17.69], [6.3, 5.87, 17.76], [5.03, 12.28, 18.3], [6.3, 3.29, 18.79], [5.04, 9.9, 18.73], [5.05, 7.52, 19.17], [6.3, 0.77, 19.76], [5.05, 5.09, 19.81], [6.3, 11.56, 20.37], [6.32, 9.13, 20.74], [5.05, 2.57, 20.83], [6.32, 6.72, 21.15], [6.32, 4.42, 21.88], [5.05, 0.11, 21.98], [5.05, 10.66, 22.34], [5.06, 8.16, 22.68], [6.32, 2.16, 22.95], [0.44, 13.0, 9.58]]}, "notes_on_the_results": {"doubts": ["For In as an interstitial, or on a site beside an interstitial Cu atom, at the boundary: its highest hop along [1-10] moves 5 atoms at once, by 9.1 Å in all, in a cell only 7.6 Å wide, so its barrier may depend on that width.", "For In as an interstitial, or on a site beside an interstitial Cu atom, at the boundary: its highest hop along [55-2] moves 6 atoms at once, by 10.3 Å in all, in a cell only 7.6 Å wide, so its barrier may depend on that width."]}, "run_times": ["search for forms and paths on the learned potential PET-MAD, 24 runs (107 to 217 atoms): 1 to 5,762 s each on 8 vCPUs (AMD EPYC, AMD EPYC 9755).", "search for forms and paths on the learned potential PET-MAD, 2 runs (215 to 217 atoms): 2,721 to 14,813 s each on 16 vCPUs (AMD EPYC 9755, Intel Xeon 6975P-C).", "force constants on the learned potential PET-MAD, from which DFT's optimiser starts, 33 runs (215 to 217 atoms): 89 to 626 s each on 8 vCPUs (AMD EPYC 9755).", "r²SCAN relaxations of forms, paths and saddles in the DFT code, 37 runs (215 to 217 atoms): 11 to 357 s each on one H100.", "r²SCAN single point, with a search for lower electronic states, in the DFT code, 23 runs (107 to 217 atoms): 34 to 96 s each on one H100.", "PBEsol stresses of the perfect crystal, for its lattice, in the DFT code (1 atoms): 4 s on 16 vCPUs (AMD EPYC).", "PBEsol single point, with a search for lower electronic states, in the DFT code, 9 runs (215 to 217 atoms): 27 to 43 s each on one H100.", "RPBE stresses of the perfect crystal, for its lattice, in the DFT code (1 atoms): 5 s on 16 vCPUs (AMD EPYC).", "RPBE single point, with a search for lower electronic states, in the DFT code, 9 runs (215 to 217 atoms): 29 to 41 s each on one H100.", "r²SCAN single point, with a search for lower electronic states, in the DFT code, 5 runs (107 to 216 atoms): 30 to 52 s each on one H200.", "PBEsol single point, with a search for lower electronic states, in the DFT code (216 atoms): 29 s on one H200.", "RPBE single point, with a search for lower electronic states, in the DFT code (216 atoms): 28 s on one H200.", "r²SCAN relaxations of forms, paths and saddles in the DFT code, 5 runs (107 to 108 atoms): 109 to 259 s each on 8 vCPUs (AMD EPYC).", "PBEsol single point, with a search for lower electronic states, in the DFT code, 4 runs (107 to 108 atoms): 311 to 441 s each on 8 vCPUs (AMD EPYC).", "RPBE single point, with a search for lower electronic states, in the DFT code, 4 runs (107 to 108 atoms): 323 to 346 s each on 8 vCPUs (AMD EPYC).", "r²SCAN single point, with a search for lower electronic states, in the DFT code (108 atoms): 371 s on 16 vCPUs (AMD EPYC)."]}